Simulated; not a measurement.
{"material": "amorphous SiO₂/largely crystalline HfO₂ with an oxide layer of 75% V and 25% Ti", "family": "dipole layers between amorphous silica and largely crystalline hafnia", "design": {"dopant": "V", "codopant": "Ti", "share": 25}, "added_cations_1e14_per_cm2": {"Ti": 1.81, "V": 5.44}, "method": "Learned potentials made this structure. NEP89 quenched the two films, and PET-MAD relaxed them, and then, with every mass set to 25 u, melted the middle of the stack at 5000 K, held it at 3200 K for 4.5 ps, cooled it to 1400 K in 9 ps and then to 100 K, and relaxed it. r²SCAN at 500 eV (PAW, Γ point, dipole correction) then relaxed it for up to 12 steps, towards 0.12 eV/Å. Atoms tagged 0 stayed where the potentials put them, and those tagged 2 moved as one body. The undoped stacks' and crystalline oxides' values were calculated beforehand in the DFT code, with the same PAW files. A threshold shift is the vacuum step of a blank, which is the same stack with a layer of HfO₂, less this stack's.", "check_against_measurements": "This method missed its check: for six elements, differences between mean shifts were 0.32 V off, where 0.25 was allowed and predicting no change gives 0.44. That supports a large change's direction, and not its size. The other quantities are unchecked. Measured with Ti alone, in other stacks: about +0.25 V for 1 nm of its oxide (Maeng et al., Applied Physics Letters 96, 082905, 2010). No measured shift was compared for V.", "limits": "There is no silicon channel, gate metal or fixed charge, and the layer was put at the interface by hand. The potentials have no explicit long-range electrostatics. PET-MAD's energies favour large dipoles more than r²SCAN's do, so it probably exaggerates differences between layers. The slab's free faces can set its gap. The melt's height is fixed by an assumed volume for each oxide, which the added thickness mostly repeats.", "note": "This is one small glass. Its step scatters from glass to glass by 0.6 to 1.2 V, depending on the layer, so only the mean of many is a prediction. A state's shares are as the DFT code divides it among the atoms, and another division would give other shares.", "zero_of_the_shifts": "The blank only adds HfO₂ to HfO₂, which should shift nothing, yet its vacuum step lies 0.26 ± 0.05 V from that of the stack with no layer, for an unknown cause. So the zero of these shifts is unsure by about that much, and those from the blank were mostly more negative than the measured ones. This layer's mean shift is negative from the blank and positive from the stack with no layer, so the calculation doesn't show which way it moves a threshold.", "threshold_shift_of_all_cells_V": {"mean": -0.222, "standard_error": 0.061, "cells": 125, "mean_from_the_stack_with_no_layer": 0.061}, "r2SCAN": {"vacuum_step_hafnia_less_silica_eV": 0.474, "slab_gap_eV": 0.688, "highest_filled_state_shares": {"O": 0.95, "Si": 0.0, "Hf": 0.04, "V": 0.0, "Ti": 0.0}, "lowest_empty_state_shares": {"O": 0.28, "Si": 0.02, "Hf": 0.0, "V": 0.68, "Ti": 0.02}, "threshold_shift_V": -2.119, "largest_force_left_eV_per_angstrom": 0.108, "dopants": {"Ti": {"effective_coordination_number": 3.55, "oxygen_bond_angstrom": 1.821, "share_of_its_oxygens_on_Si": 0.29, "share_of_its_oxygens_on_Hf": 0.43}, "V": {"effective_coordination_number": 3.78, "oxygen_bond_angstrom": 1.715, "share_of_its_oxygens_on_Si": 0.24, "share_of_its_oxygens_on_Hf": 0.64}}, "Si_O_Si_bridges": 42, "oxygens_on_one_Si": 12, "O_O_bonds": 0}, "structure_from_the_learned_potentials": {"cell_angstrom": [10.5, 10.5, 30.0], "elements": "O O O O O O Si Si Si O O O Si O Si Si Si Si O O O O O Si O O O Si O O Si O O O Si O O O Si O O Si O O O O O Si Si O Si O O O O O Si O O Si O Si O Si Si Si O O Si O O O O Hf Hf O Hf Hf O O Hf O O O Hf O O O O O O O Hf O Hf O O O O O Hf Hf O O O Hf Hf Hf O Hf O Hf O O O Hf O Hf O O O O O Hf O O O O O Hf O O Hf O Hf O O O Hf O O Hf Hf O O O O O O O O O O O O V O V Ti O Ti V V O O O O V V O O", "tags": "110011000000110100011000011101011011011011000001000010111000010101010111122221121222212121222121212221222112111121121212212111122212111111112212111111111111111111111111111", "positions_angstrom": [[8.974, 3.119, 15.998], [3.391, 5.158, 10.542], [2.245, 6.961, 6.091], [9.739, 0.756, 5.305], [3.583, 0.452, 9.476], [7.353, 9.853, 12.607], [4.377, 3.445, 6.873], [8.325, 4.834, 6.653], [2.793, 5.748, 7.02], [3.972, 4.904, 6.241], [1.731, 2.239, 8.943], [9.006, 8.667, 5.632], [4.371, 9.818, 14.223], [4.268, 8.442, 13.308], [6.05, 4.673, 8.881], [6.265, 0.518, 12.188], [5.438, 9.182, 6.709], [8.047, 7.608, 6.43], [8.058, 1.578, 7.076], [3.6, 2.59, 10.938], [3.985, 7.688, 10.721], [2.16, 9.079, 7.842], [0.265, 2.458, 6.881], [9.608, 6.411, 8.664], [4.755, 3.789, 8.433], [6.839, 3.838, 10.029], [2.309, 6.784, 12.556], [1.054, 10.024, 11.34], [3.973, 8.956, 6.034], [8.364, 9.062, 15.26], [6.451, 1.424, 6.953], [6.802, 2.061, 12.053], [0.168, 5.253, 12.543], [10.213, 9.863, 7.512], [10.337, 2.285, 15.684], [7.883, 4.687, 12.238], [1.187, 9.284, 5.434], [5.633, 6.104, 9.479], [3.745, 4.028, 11.639], [9.506, 5.06, 7.766], [10.4, 10.103, 12.487], [1.689, 5.441, 13.188], [5.422, 9.258, 8.352], [1.712, 4.614, 7.492], [3.032, 2.526, 6.759], [6.487, 8.022, 6.303], [5.645, 2.652, 6.241], [4.064, 6.403, 9.761], [9.346, 2.083, 6.215], [3.34, 6.514, 8.332], [2.411, 8.58, 6.306], [6.914, 4.845, 7.5], [5.411, 6.464, 17.133], [8.411, 7.38, 8.039], [0.476, 9.447, 9.97], [5.087, 0.459, 13.292], [2.641, 1.609, 10.108], [0.404, 7.352, 8.435], [8.251, 6.157, 5.716], [1.647, 2.975, 7.514], [6.047, 0.08, 6.15], [3.267, 8.003, 12.14], [5.942, 1.275, 8.486], [6.73, 3.636, 11.644], [10.173, 9.781, 5.891], [5.165, 0.089, 9.279], [8.738, 3.546, 5.732], [5.786, 10.468, 10.747], [0.667, 8.96, 8.456], [5.274, 4.182, 12.148], [2.313, 9.248, 11.862], [9.511, 2.338, 11.757], [0.415, 2.482, 14.167], [2.043, 4.555, 23.163], [9.04, 4.549, 23.169], [0.292, 0.413, 22.871], [0.297, 7.138, 24.264], [7.464, 8.832, 20.066], [1.972, 4.081, 21.024], [7.294, 5.664, 22.884], [10.467, 10.453, 19.945], [7.294, 0.415, 22.878], [5.546, 5.994, 24.695], [0.276, 3.135, 22.68], [3.793, 1.885, 24.264], [1.629, 7.106, 19.762], [2.042, 0.745, 24.681], [8.585, 3.296, 18.664], [5.54, 3.183, 24.648], [1.782, 9.87, 20.887], [2.052, 8.438, 24.627], [3.81, 8.387, 22.676], [0.288, 1.886, 24.263], [6.755, 9.038, 17.975], [3.801, 7.14, 24.263], [4.151, 10.03, 18.499], [9.047, 8.436, 24.641], [6.649, 6.187, 14.586], [2.047, 5.998, 24.687], [2.035, 3.185, 24.63], [5.547, 9.8, 23.159], [9.67, 4.554, 17.419], [9.043, 0.74, 24.689], [3.796, 0.415, 22.869], [5.551, 8.436, 24.639], [3.852, 3.472, 20.601], [4.887, 8.52, 17.244], [5.546, 4.549, 23.172], [9.014, 4.367, 21.059], [5.544, 5.981, 19.206], [2.395, 5.804, 17.622], [7.025, 2.83, 17.233], [5.538, 0.74, 24.687], [9.524, 1.592, 20.623], [9.097, 9.457, 21.05], [7.291, 1.886, 24.271], [3.997, 1.498, 20.274], [9.042, 9.799, 23.162], [1.234, 9.69, 18.342], [9.05, 5.993, 24.693], [3.801, 3.136, 22.683], [7.099, 6.906, 19.93], [3.798, 5.662, 22.879], [1.363, 6.96, 16.154], [8.955, 7.388, 12.705], [5.53, 1.596, 18.003], [9.059, 9.712, 18.599], [9.034, 3.183, 24.647], [7.289, 3.133, 22.686], [2.045, 9.804, 23.156], [5.642, 4.375, 21.072], [0.293, 5.661, 22.878], [1.678, 10.035, 16.249], [2.672, 1.316, 16.998], [0.079, 3.232, 20.594], [3.116, 3.427, 18.58], [6.709, 1.53, 20.186], [7.808, 5.202, 16.942], [2.698, 8.882, 19.444], [5.805, 9.773, 20.608], [0.291, 8.386, 22.678], [7.299, 7.14, 24.27], [7.363, 3.333, 20.43], [7.3, 8.384, 22.681], [6.171, 4.033, 18.767], [1.048, 1.816, 19.201], [4.405, 7.669, 19.135], [10.247, 6.373, 17.015], [0.661, 8.606, 15.343], [0.794, 3.285, 16.681], [3.704, 5.42, 19.915], [1.575, 5.607, 14.76], [8.851, 0.87, 13.916], [0.019, 0.782, 16.218], [7.643, 0.961, 16.745], [1.943, 2.472, 17.88], [2.641, 4.188, 12.81], [10.09, 1.463, 12.941], [8.761, 9.378, 13.583], [9.352, 6.109, 10.247], [8.154, 9.843, 16.992], [2.05, 5.585, 19.218], [9.156, 5.896, 11.985], [2.919, 10.318, 14.711], [0.493, 4.594, 19.037], [5.252, 9.406, 15.512], [1.526, 1.067, 11.188], [6.398, 5.452, 15.968], [5.264, 0.732, 19.452], [5.927, 3.783, 15.817], [2.845, 8.317, 16.854]]}, "structure_after_r2SCAN": {"cell_angstrom": [10.5, 10.5, 30.0], "elements": "O O O O O O Si Si Si O O O Si O Si Si Si Si O O O O O Si O O O Si O O Si O O O Si O O O Si O O Si O O O O O Si Si O Si O O O O O Si O O Si O Si O Si Si Si O O Si O O O O Hf Hf O Hf Hf O O Hf O O O Hf O O O O O O O Hf O Hf O O O O O Hf Hf O O O Hf Hf Hf O Hf O Hf O O O Hf O Hf O O O O O Hf O O O O O Hf O O Hf O Hf O O O Hf O O Hf Hf O O O O O O O O O O O O V O V Ti O Ti V V O O O O V V O O", "tags": "110011000000110100011000011101011011011011000001000010111000010101010111122221121222212121222121212221222112111121121212212111122212111111112212111111111111111111111111111", "positions_angstrom": [[9.179, 3.188, 15.937], [3.411, 5.148, 10.545], [2.245, 6.961, 6.091], [9.739, 0.756, 5.305], [3.586, 0.447, 9.453], [7.387, 9.882, 12.588], [4.377, 3.445, 6.873], [8.325, 4.834, 6.653], [2.793, 5.748, 7.02], [3.972, 4.904, 6.241], [1.731, 2.239, 8.943], [9.006, 8.667, 5.632], [4.477, 9.879, 14.205], [4.373, 8.527, 13.247], [6.05, 4.673, 8.881], [6.311, 0.543, 12.163], [5.438, 9.182, 6.709], [8.047, 7.608, 6.43], [8.058, 1.578, 7.076], [3.622, 2.59, 10.916], [3.989, 7.692, 10.706], [2.16, 9.079, 7.842], [0.265, 2.458, 6.881], [9.608, 6.411, 8.664], [4.755, 3.789, 8.433], [6.868, 3.852, 10.011], [2.48, 6.74, 12.659], [1.072, 10.003, 11.342], [3.973, 8.956, 6.034], [8.475, 9.11, 15.254], [6.451, 1.424, 6.953], [6.886, 2.068, 11.996], [0.258, 5.278, 12.496], [10.213, 9.863, 7.512], [10.535, 2.34, 15.666], [7.935, 4.67, 12.23], [1.187, 9.284, 5.434], [5.634, 6.105, 9.468], [3.775, 4.018, 11.643], [9.506, 5.06, 7.766], [10.419, 10.124, 12.478], [1.751, 5.419, 13.224], [5.422, 9.258, 8.352], [1.712, 4.614, 7.492], [3.032, 2.526, 6.759], [6.487, 8.022, 6.303], [5.645, 2.652, 6.241], [4.068, 6.398, 9.763], [9.346, 2.083, 6.215], [3.34, 6.514, 8.332], [2.411, 8.58, 6.306], [6.914, 4.845, 7.5], [5.702, 6.585, 17.12], [8.411, 7.38, 8.039], [0.476, 9.461, 9.962], [5.144, 0.548, 13.27], [2.66, 1.607, 10.098], [0.404, 7.352, 8.435], [8.251, 6.157, 5.716], [1.647, 2.975, 7.514], [6.047, 0.08, 6.15], [3.332, 8.002, 12.158], [5.942, 1.275, 8.486], [6.774, 3.645, 11.626], [10.173, 9.781, 5.891], [5.17, 0.088, 9.279], [8.738, 3.546, 5.732], [5.792, 10.475, 10.741], [0.667, 8.96, 8.456], [5.311, 4.171, 12.13], [2.272, 9.161, 11.882], [9.619, 2.395, 11.742], [0.548, 2.494, 14.109], [2.299, 4.684, 23.12], [9.296, 4.678, 23.126], [0.547, 0.542, 22.828], [0.552, 7.267, 24.221], [7.695, 8.963, 20.083], [2.236, 4.214, 20.96], [7.55, 5.793, 22.841], [10.714, 10.557, 19.935], [7.55, 0.544, 22.835], [5.801, 6.124, 24.652], [0.531, 3.264, 22.637], [4.048, 2.014, 24.221], [1.894, 7.146, 19.71], [2.297, 0.874, 24.638], [8.833, 3.43, 18.592], [5.796, 3.312, 24.606], [2.04, 9.99, 20.876], [2.307, 8.567, 24.584], [4.066, 8.516, 22.633], [0.543, 2.015, 24.22], [6.938, 9.214, 17.99], [4.057, 7.269, 24.221], [4.343, 10.108, 18.478], [9.303, 8.564, 24.598], [6.786, 6.265, 14.51], [2.303, 6.127, 24.644], [2.29, 3.314, 24.587], [5.802, 9.929, 23.117], [9.91, 4.619, 17.366], [9.299, 0.869, 24.646], [4.052, 0.544, 22.826], [5.807, 8.566, 24.596], [4.117, 3.57, 20.576], [5.093, 8.609, 17.227], [5.802, 4.678, 23.129], [9.268, 4.468, 20.994], [5.82, 6.087, 19.19], [2.688, 5.839, 17.56], [7.228, 2.91, 17.22], [5.794, 0.869, 24.644], [9.762, 1.721, 20.562], [9.343, 9.597, 21.022], [7.546, 2.015, 24.228], [4.352, 1.616, 20.247], [9.298, 9.928, 23.119], [1.484, 9.727, 18.361], [9.305, 6.122, 24.65], [4.056, 3.265, 22.64], [7.363, 7.046, 19.891], [4.054, 5.791, 22.836], [1.566, 7.0, 16.17], [8.992, 7.343, 12.68], [5.678, 1.689, 17.87], [9.312, 9.803, 18.577], [9.29, 3.312, 24.604], [7.544, 3.262, 22.643], [2.3, 9.933, 23.113], [5.917, 4.452, 21.02], [0.548, 5.79, 22.835], [1.851, 10.072, 16.277], [2.881, 1.358, 16.986], [0.34, 3.344, 20.571], [3.39, 3.48, 18.542], [7.088, 1.576, 19.89], [8.099, 5.348, 16.785], [2.951, 8.946, 19.487], [6.028, 9.914, 20.593], [0.546, 8.515, 22.635], [7.554, 7.269, 24.228], [7.64, 3.381, 20.4], [7.556, 8.513, 22.638], [6.454, 4.153, 18.715], [1.33, 1.878, 19.188], [4.656, 7.751, 19.119], [10.511, 6.478, 17.135], [0.823, 8.643, 15.392], [1.012, 3.324, 16.629], [3.981, 5.49, 19.85], [1.552, 5.582, 14.786], [8.91, 0.918, 13.886], [0.206, 0.83, 16.172], [7.9, 1.047, 16.754], [2.189, 2.547, 17.854], [2.687, 4.158, 12.827], [10.172, 1.501, 12.924], [8.802, 9.466, 13.594], [9.369, 6.103, 10.239], [8.372, 9.926, 17.017], [2.322, 5.626, 19.163], [9.213, 5.876, 11.98], [3.026, 10.362, 14.686], [0.782, 4.618, 18.962], [5.403, 9.465, 15.455], [1.58, 1.032, 11.188], [6.626, 5.55, 15.924], [5.522, 0.81, 19.336], [6.149, 3.88, 15.804], [3.075, 8.369, 16.804]]}, "run_times": ["melt and quench of 2 cells with the learned potential PET-MAD, 64 runs (171 atoms): 2,806 to 5,474 s each on 4 vCPUs (AMD EPYC, Intel Xeon).", "r²SCAN relaxation, 127 runs (171 atoms): 115 to 875 s each on 16 vCPUs (AMD EPYC, Intel Xeon).", "HSE06 single point, 4 runs (171 atoms): 516 to 1,240 s each on 16 vCPUs (AMD EPYC, Intel Xeon)."]}